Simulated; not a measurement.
{"formula": "C12H6N2O2S2", "space_group": "P2_1/c", "property": "effective masses", "method": {"name": "r²SCAN+rVV10 without spin–orbit coupling or phonons, as the bare bands' conductivity masses, averaged over each edge's carriers at 300 K", "program": "The DFT code and BoltzTraP2 26.3.1"}, "notes": ["A carrier's mass is the harmonic mean over directions.", "The distance to the next band is the least at one k-point, among the states within 0.1 eV of the edge.", "Values are capped at 50 mₑ. A heavier mass is only rough, and the interpolation's noise can make it far too light.", "Coordinates of k are in the reciprocal axes of the conventional cell."], "caution": "Some of these results are doubtful; see the notes after them.", "values": {"electron_mass_mₑ": 2.9, "electron_masses_by_direction_mₑ": {"along b": 1.0, "at 29° from [101]": 19, "at 8° from [10−1]": "over 50"}, "electron_density_of_states_mass_mₑ": 9.3, "effective_density_of_conduction_states_at_300_K_per_cm3": 7.1e+20, "conduction_bottom_at": "near k = (0.4, 0.46, 0.16)", "distance_to_the_next_conduction_band_eV": 0.0, "hole_mass_mₑ": 8.4, "hole_masses_by_direction_mₑ": {"along b": 3.0, "at 11° from the normal to the bc plane": "over 50", "at 11° from c": "over 50"}, "hole_density_of_states_mass_mₑ": 13, "effective_density_of_valence_states_at_300_K_per_cm3": 1.2e+21, "valence_top_at": "zone-boundary point k = (0.5, 0.5, −0.5)", "distance_to_the_next_valence_band_eV": 0.0}, "structure": {"cell": {"a": 8.157, "b": 4.682, "c": 15.422, "beta": 115.28}, "sites": [["C", "4e", 0.0035, 0.0752, 0.3762], ["C", "4e", 0.0419, 0.5855, 0.0393], ["C", "4e", 0.1794, 0.7044, 0.5633], ["C", "4e", 0.212, 0.5925, 0.6529], ["C", "4e", 0.3444, 0.1217, 0.1858], ["C", "4e", 0.4146, 0.1663, 0.1197], ["H", "4e", 0.0995, 0.6807, 0.7533], ["H", "4e", 0.3879, 0.2371, 0.2527], ["H", "4e", 0.4812, 0.6836, 0.8755], ["O", "4e", 0.1151, 0.5837, 0.8665], ["N", "4e", 0.103, 0.7276, 0.6889], ["S", "4e", 0.3176, 0.5436, 0.5193]], "relaxed_in": "r²SCAN+rVV10", "starting_structure": "a measured one from the Crystallography Open Database"}, "ground_state": {"method": "r²SCAN+rVV10", "program": "dft", "energy_above_hull_meV_per_atom": 249, "magnetic_order": "none"}, "notes_on_the_results": {"notes": ["Electrons, whose edge lies at a point near k = (0.4, 0.46, 0.16): 1.02 mₑ along b, 19.3 at 29° from [101] and 1900 at 8° from [10−1], with a harmonic mean of 2.89. Their density-of-states mass, with all bands and valleys, is 9.26 mₑ. At the edge's own wavevector, the next band lies 0.03 eV higher. Among the states within 0.1 eV of the edge, that vertical distance falls to zero.", "The valence band comes within 0.02 eV of its top at a point near k = (0.4, 0.46, 0.16) too.", "Holes, whose edge lies at the zone-boundary point k = (0.5, 0.5, −0.5): 2.98 mₑ along b, 63 at 11° from the normal to the bc plane and 200 at 11° from c, with a harmonic mean of 8.42. Their band comes within 0.02 eV of that edge at a point near k = (0.4, 0.46, 0.16), where the gap counts as direct. Their density-of-states mass, with all bands and valleys, is 13.0 mₑ. Two bands meet at the edge, to within 5 meV.", "The remaining notes are on the crystal's structure and ground state.", "In our tests on crystals of molecules, so narrow a gap in r²SCAN+rVV10 was typically 25 to 40% narrower than HSE06's, which may itself be too narrow."], "on_the_method": {"known_error": "We have no test on crystals of molecules or on bands as narrow as its holes', whose masses depend strongly on the functional, and whose real carriers often hop as small polarons."}}, "run_times": {"this_property": ["r²SCAN+rVV10 single point with band energies, 6 runs (48 atoms, 18 k-points): from 7 s (bands at 2 k-points) to 1.7 min (bands at 320 k-points) on 16 vCPUs, summing to 4.2 min.", "BoltzTraP2, band interpolation and Boltzmann transport (48 atoms, 4 bands, 429 irreducible k-points): 3 s on 4 vCPUs (Intel Xeon).", "Together these used 67 vCPU-minutes."]}}